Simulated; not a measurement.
{"material": "amorphous SiO₂/largely crystalline HfO₂ with an oxide layer of 75% Dy and 25% Sn", "family": "dipole layers between amorphous silica and largely crystalline hafnia", "design": {"dopant": "Dy", "codopant": "Sn", "share": 25}, "added_cations_1e14_per_cm2": {"Dy": 5.44, "Sn": 1.81}, "method": "Learned potentials made this structure. NEP89 quenched the two films, and PET-MAD relaxed them, and then, with every mass set to 25 u, melted the middle of the stack at 5000 K, held it at 3200 K for 4.5 ps, cooled it to 1400 K in 9 ps and then to 100 K, and relaxed it. r²SCAN in our DFT code at 500 eV (PAW, Γ point, dipole correction) then relaxed it for up to 12 steps, towards 0.12 eV/Å. Atoms tagged 0 stayed where the potentials put them, and those tagged 2 moved as one body. The undoped stacks' and crystalline oxides' values were calculated beforehand in our DFT code, with the same PAW files. A threshold shift is the vacuum step of a blank, which is the same stack with a layer of HfO₂, less this stack's. The learned potential is poor for open 4f shells, so it melted Y in place of Dy, and only the DFT relaxation tells the two apart. There Dy is trivalent, with its 4f electrons held in the core, so their levels are left out of the gap.", "check_against_measurements": "This method missed its check: for six elements, differences between mean shifts were 0.32 V off, where 0.25 was allowed and predicting no change gives 0.44. That supports a large change's direction, and not its size. The other quantities are unchecked. Measured with Dy alone, in other stacks: about −0.25 V from a 1 nm cap, of which an unknown share reached the interface (Van Elshocht et al., Journal of Vacuum Science and Technology B 27, 209, 2009). No measured shift was compared for Sn.", "limits": "There is no silicon channel, gate metal or fixed charge, and the layer was put at the interface by hand. The potentials have no explicit long-range electrostatics. PET-MAD's energies favour large dipoles more than r²SCAN's do, so it probably exaggerates differences between layers. The slab's free faces can set its gap. The melt's height is fixed by an assumed volume for each oxide, which the added thickness mostly repeats.", "note": "This is one small glass. Its step scatters from glass to glass by 0.6 to 1.2 V, depending on the layer, so only the mean of many is a prediction. A state's shares are as our DFT code divides it among the atoms, and another division would give other shares.", "caution": "Some of these results are doubtful; see the notes after them.", "zero_of_the_shifts": "The blank only adds HfO₂ to HfO₂, which should shift nothing, yet its vacuum step lies 0.26 ± 0.05 V from that of the stack with no layer, for an unknown cause. So the zero of these shifts is unsure by about that much, and those from the blank were mostly more negative than the measured ones. This layer's mean shift is negative from the blank and positive from the stack with no layer, so the calculation doesn't show which way it moves a threshold.", "threshold_shift_of_all_cells_V": {"mean": -0.245, "standard_error": 0.073, "cells": 123, "mean_from_the_stack_with_no_layer": 0.01}, "r2SCAN": {"vacuum_step_hafnia_less_silica_eV": 0.155, "slab_gap_eV": 2.112, "highest_filled_state_shares": {"Si": 0.0, "O": 0.95, "Hf": 0.04, "Dy": 0.01, "Sn": 0.0}, "lowest_empty_state_shares": {"Si": 0.04, "O": 0.57, "Hf": 0.01, "Dy": 0.02, "Sn": 0.36}, "threshold_shift_V": -1.117, "largest_force_left_eV_per_angstrom": 0.038, "dopants": {"Dy": {"effective_coordination_number": 5.18, "oxygen_bond_angstrom": 2.254, "share_of_its_oxygens_on_Si": 0.25, "share_of_its_oxygens_on_Hf": 0.79}, "Sn": {"effective_coordination_number": 4.4, "oxygen_bond_angstrom": 2.006, "share_of_its_oxygens_on_Si": 0.5, "share_of_its_oxygens_on_Hf": 0.38}}, "Si_O_Si_bridges": 44, "oxygens_on_one_Si": 8, "O_O_bonds": 0}, "structure_from_the_learned_potentials": {"cell_angstrom": [10.5, 10.5, 29.0], "elements": "Si O Si O O Si Si O Si O O O O Si O Si O O O O Si O Si O O Si Si Si O O O O Si O O Si O O O Si O O O Si O Si O O O O O O O Si Si O O O O O O O Si Si Si O Si O O Si O O Hf Hf Hf Hf Hf O O O Hf Hf O Hf Hf O O O O O O Hf O O O O O O Hf Hf O Hf O O O O O O Hf O O O Hf O Hf O Hf Hf O O O O O Hf O Hf O O O O O Hf Hf O Hf Hf O O O O O O O O O Dy O Dy Dy Sn O O Dy O O Dy O O O O O Dy Sn O O", "tags": "111100101001000000000101111000010101001010100010101100110001111111110011222122222111221121121212111112121112121222121121221212121221122121112122111111111111111111111", "positions_angstrom": [[7.332, 4.846, 9.055], [5.546, 2.174, 11.586], [0.413, 1.793, 11.502], [9.359, 2.131, 11.402], [0.617, 8.298, 5.703], [5.634, 7.336, 8.384], [5.764, 3.872, 11.482], [6.863, 6.361, 8.834], [8.812, 9.399, 10.907], [8.092, 10.269, 7.78], [0.619, 5.64, 5.839], [4.838, 7.985, 9.628], [3.835, 1.949, 5.213], [0.667, 4.243, 6.669], [4.625, 6.351, 7.558], [8.202, 0.136, 6.185], [4.425, 3.103, 7.455], [7.179, 9.641, 5.373], [0.771, 4.534, 8.268], [8.822, 2.155, 8.414], [4.677, 1.736, 8.293], [6.353, 3.946, 9.97], [8.435, 2.931, 7.047], [2.408, 9.295, 9.838], [6.718, 4.108, 12.737], [3.221, 5.873, 11.405], [4.232, 1.206, 11.177], [1.352, 7.004, 6.299], [7.817, 1.752, 6.062], [5.42, 7.312, 5.212], [9.778, 3.491, 6.347], [10.268, 9.411, 10.219], [3.579, 0.453, 5.856], [9.337, 6.278, 12.42], [2.006, 3.444, 6.237], [3.767, 8.763, 10.552], [9.753, 10.49, 5.705], [1.272, 7.04, 7.933], [8.678, 9.858, 12.44], [5.799, 8.831, 5.778], [4.557, 10.081, 11.15], [2.869, 7.014, 5.751], [0.605, 0.765, 12.81], [7.788, 0.97, 8.828], [6.238, 1.427, 8.617], [0.658, 9.84, 6.201], [8.599, 5.15, 10.036], [2.009, 0.063, 5.646], [0.193, 6.509, 10.19], [0.725, 9.852, 7.81], [7.854, 0.151, 10.253], [8.032, 3.778, 15.585], [3.978, 0.544, 7.434], [3.627, 3.347, 6.059], [10.079, 6.288, 13.889], [1.023, 1.093, 10.104], [5.976, 8.555, 7.371], [4.214, 4.76, 5.46], [7.401, 4.099, 7.57], [2.373, 5.384, 12.694], [7.19, 2.892, 17.989], [3.882, 1.754, 9.7], [9.207, 6.45, 10.818], [1.19, 5.9, 9.085], [1.51, 4.058, 13.226], [3.399, 7.539, 11.667], [1.008, 10.085, 9.433], [8.355, 7.85, 10.631], [4.566, 9.791, 5.295], [4.319, 6.324, 5.955], [1.101, 3.251, 11.869], [2.568, 5.675, 9.937], [6.865, 4.294, 22.256], [9.453, 2.541, 23.355], [4.202, 9.543, 23.348], [1.028, 7.547, 17.687], [9.455, 9.54, 23.352], [8.306, 0.794, 23.78], [5.456, 6.042, 21.772], [2.735, 6.043, 21.967], [1.619, 4.294, 22.259], [3.378, 5.834, 19.815], [4.386, 3.892, 19.107], [8.924, 9.504, 19.898], [9.452, 6.04, 23.354], [5.496, 4.296, 23.731], [4.555, 4.954, 11.486], [2.111, 4.276, 20.199], [0.246, 7.796, 23.721], [1.422, 9.608, 18.184], [9.723, 2.605, 17.367], [1.619, 7.794, 22.251], [9.256, 0.568, 16.084], [8.305, 4.294, 23.783], [4.198, 0.763, 19.401], [0.246, 4.289, 23.729], [4.154, 8.8, 18.344], [9.867, 0.611, 19.143], [4.415, 7.131, 17.053], [0.474, 0.871, 17.384], [6.157, 0.605, 16.712], [6.868, 7.789, 22.253], [8.048, 9.33, 18.132], [2.732, 2.546, 21.971], [1.817, 0.841, 20.253], [1.226, 0.326, 15.479], [5.14, 6.364, 18.887], [0.208, 2.536, 21.773], [2.954, 2.416, 19.505], [7.986, 6.04, 21.961], [7.537, 7.83, 20.24], [5.453, 2.552, 21.772], [6.869, 0.794, 22.253], [2.732, 9.544, 21.96], [7.751, 1.827, 16.235], [5.495, 0.795, 23.72], [8.231, 7.933, 16.74], [2.822, 9.656, 19.595], [8.306, 7.786, 23.78], [5.547, 5.334, 16.475], [7.981, 2.545, 21.966], [3.056, 7.797, 23.778], [7.217, 4.555, 20.12], [4.203, 2.545, 23.357], [9.976, 7.663, 19.22], [1.616, 0.793, 22.253], [0.675, 7.59, 13.891], [3.055, 0.792, 23.779], [8.833, 6.319, 14.963], [0.204, 9.545, 21.767], [5.496, 7.794, 23.724], [9.416, 4.576, 17.104], [6.074, 4.587, 18.372], [3.055, 4.297, 23.788], [4.204, 6.044, 23.357], [8.709, 6.152, 19.875], [5.455, 9.539, 21.765], [2.283, 7.713, 20.167], [9.666, 4.529, 19.145], [2.7, 6.261, 18.044], [0.211, 6.039, 21.774], [1.94, 2.118, 17.878], [0.246, 0.789, 23.727], [7.978, 9.541, 21.971], [0.314, 4.839, 14.018], [6.831, 5.257, 14.678], [3.163, 1.532, 12.263], [7.647, 1.46, 12.348], [5.934, 10.103, 18.612], [2.751, 7.977, 14.302], [7.41, 0.577, 20.134], [7.872, 8.839, 14.971], [5.913, 9.702, 15.065], [0.314, 5.854, 16.883], [2.536, 7.884, 16.237], [8.748, 2.492, 19.603], [10.154, 8.453, 16.424], [7.985, 6.028, 17.81], [2.196, 3.047, 14.281], [6.113, 8.239, 16.74], [4.605, 7.346, 14.696], [9.858, 9.725, 14.514], [2.252, 1.055, 13.968], [3.457, 9.872, 14.046], [7.102, 1.139, 14.356]]}, "structure_after_r2SCAN": {"cell_angstrom": [10.5, 10.5, 29.0], "elements": "Si O Si O O Si Si O Si O O O O Si O Si O O O O Si O Si O O Si Si Si O O O O Si O O Si O O O Si O O O Si O Si O O O O O O O Si Si O O O O O O O Si Si Si O Si O O Si O O Hf Hf Hf Hf Hf O O O Hf Hf O Hf Hf O O O O O O Hf O O O O O O Hf Hf O Hf O O O O O O Hf O O O Hf O Hf O Hf Hf O O O O O Hf O Hf O O O O O Hf Hf O Hf Hf O O O O O O O O O Dy O Dy Dy Sn O O Dy O O Dy O O O O O Dy Sn O O", "tags": "111100101001000000000101111000010101001010100010101100110001111111110011222122222111221121121212111112121112121222121121221212121221122121112122111111111111111111111", "positions_angstrom": [[7.331, 4.846, 9.029], [5.594, 2.087, 11.459], [0.444, 1.757, 11.373], [9.396, 2.101, 11.279], [0.617, 8.298, 5.703], [5.634, 7.336, 8.384], [5.771, 3.778, 11.4], [6.863, 6.361, 8.834], [8.807, 9.371, 10.854], [8.092, 10.269, 7.78], [0.619, 5.64, 5.839], [4.836, 7.947, 9.63], [3.835, 1.949, 5.213], [0.667, 4.243, 6.669], [4.625, 6.351, 7.558], [8.202, 0.136, 6.185], [4.425, 3.103, 7.455], [7.179, 9.641, 5.373], [0.771, 4.534, 8.268], [8.822, 2.155, 8.414], [4.677, 1.736, 8.293], [6.351, 3.925, 9.901], [8.435, 2.931, 7.047], [2.389, 9.221, 9.828], [6.773, 3.941, 12.62], [3.238, 5.787, 11.381], [4.246, 1.149, 11.147], [1.352, 7.004, 6.299], [7.817, 1.752, 6.062], [5.42, 7.312, 5.212], [9.778, 3.491, 6.347], [10.268, 9.408, 10.186], [3.579, 0.453, 5.856], [9.189, 6.167, 12.343], [2.006, 3.444, 6.237], [3.748, 8.705, 10.547], [9.753, 10.49, 5.705], [1.272, 7.04, 7.933], [8.662, 9.809, 12.376], [5.799, 8.831, 5.778], [4.547, 10.026, 11.1], [2.869, 7.014, 5.751], [0.648, 0.68, 12.609], [7.788, 0.97, 8.828], [6.238, 1.427, 8.617], [0.658, 9.84, 6.201], [8.64, 5.123, 9.933], [2.009, 0.063, 5.646], [0.222, 6.48, 10.213], [0.725, 9.852, 7.81], [7.839, 0.123, 10.223], [7.905, 3.469, 15.35], [3.978, 0.544, 7.434], [3.627, 3.347, 6.059], [10.006, 6.095, 13.772], [1.074, 1.082, 9.976], [5.976, 8.555, 7.371], [4.214, 4.76, 5.46], [7.401, 4.099, 7.57], [2.409, 5.275, 12.673], [6.992, 2.551, 17.735], [3.862, 1.729, 9.684], [9.201, 6.414, 10.758], [1.205, 5.889, 9.086], [1.523, 3.927, 13.131], [3.381, 7.458, 11.633], [1.023, 10.054, 9.413], [8.374, 7.822, 10.542], [4.566, 9.791, 5.295], [4.319, 6.324, 5.955], [1.196, 3.182, 11.718], [2.59, 5.624, 9.905], [6.601, 3.968, 21.916], [9.189, 2.215, 23.015], [3.938, 9.217, 23.007], [0.932, 7.23, 17.529], [9.191, 9.214, 23.012], [8.042, 0.468, 23.44], [5.192, 5.716, 21.432], [2.471, 5.717, 21.627], [1.355, 3.968, 21.918], [3.225, 5.47, 19.524], [4.207, 3.577, 18.829], [8.726, 9.217, 19.626], [9.188, 5.713, 23.014], [5.232, 3.97, 23.391], [4.582, 4.88, 11.445], [1.911, 3.947, 19.871], [-0.018, 7.47, 23.381], [1.287, 9.314, 17.915], [9.559, 2.308, 17.154], [1.355, 7.468, 21.911], [9.139, 0.278, 15.872], [8.041, 3.968, 23.442], [4.024, 0.443, 19.084], [-0.018, 3.963, 23.388], [3.991, 8.448, 18.104], [9.688, 0.322, 18.92], [4.296, 6.831, 16.802], [0.324, 0.582, 17.191], [6.013, 0.269, 16.452], [6.604, 7.463, 21.912], [7.922, 9.121, 17.836], [2.468, 2.22, 21.631], [1.621, 0.527, 19.917], [1.125, 0.066, 15.28], [5.003, 6.03, 18.618], [-0.056, 2.21, 21.432], [2.784, 2.099, 19.216], [7.722, 5.714, 21.621], [7.303, 7.526, 19.899], [5.189, 2.226, 21.431], [6.605, 0.468, 21.913], [2.468, 9.218, 21.619], [7.608, 1.515, 16.034], [5.231, 0.469, 23.38], [8.147, 7.642, 16.561], [2.67, 9.353, 19.328], [8.042, 7.46, 23.44], [5.373, 5.019, 16.194], [7.717, 2.219, 21.626], [2.792, 7.471, 23.438], [7.018, 4.221, 19.81], [3.939, 2.219, 23.017], [9.729, 7.365, 18.901], [1.352, 0.467, 21.913], [0.584, 7.389, 13.707], [2.791, 0.466, 23.438], [8.791, 6.026, 14.867], [-0.06, 9.219, 21.427], [5.232, 7.468, 23.384], [9.306, 4.287, 16.872], [5.892, 4.256, 18.076], [2.791, 3.971, 23.448], [3.94, 5.718, 23.017], [8.5, 5.842, 19.597], [5.191, 9.213, 21.424], [1.988, 7.374, 19.781], [9.478, 4.235, 18.902], [2.599, 5.911, 17.752], [-0.053, 5.713, 21.434], [1.807, 1.841, 17.565], [-0.018, 0.463, 23.386], [7.714, 9.215, 21.63], [0.242, 4.653, 13.813], [6.785, 5.059, 14.547], [3.276, 1.51, 12.307], [7.669, 1.458, 12.297], [5.771, 9.745, 18.328], [2.65, 7.812, 14.12], [7.196, 0.268, 19.829], [7.797, 8.509, 14.756], [5.835, 9.374, 14.814], [0.223, 5.542, 16.702], [2.405, 7.563, 16.017], [8.544, 2.19, 19.354], [10.063, 8.154, 16.216], [7.819, 5.695, 17.515], [2.123, 2.9, 14.213], [6.019, 7.931, 16.533], [4.519, 7.219, 14.476], [9.79, 9.431, 14.362], [2.195, 0.903, 13.877], [3.329, 9.68, 13.812], [6.972, 0.87, 14.165]]}, "notes_on_the_results": {"known_limit": "Where our DFT code holds a lanthanide's 4f shell in the core, it uses pslibrary's PAW files with an added f projector. That projector was set by agreement with VASP, so a repeat in VASP isn't wholly independent. "}, "run_times": ["melt and quench of 2 cells with the learned potential PET-MAD, 64 runs (165 atoms): 2,145 to 5,283 s each on 4 vCPUs (AMD EPYC, Intel Xeon).", "r²SCAN relaxation in our DFT code, 126 runs (165 atoms): 118 to 1,327 s each on 16 vCPUs (AMD EPYC, Intel Xeon).", "HSE06 single point in our DFT code, 4 runs (165 atoms): 868 to 1,175 s each on 16 vCPUs (AMD EPYC, Intel Xeon)."]}